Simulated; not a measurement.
{"formula": "Ba2Sr3InAl5", "space_group": "P-6m2", "property": "surface energy and work function", "of": {"face": "(0 0 0 1)", "terminations": ["half a plane of Ba, with Al at 1.29 Å beneath it as cut", "half a plane of Ba, with SrIn at 2.18 Å beneath it as cut"]}, "method": {"name": "r²SCAN on a slab", "program": "dft", "known_error": "In our r²SCAN tests, work functions were 0.2 eV too low on average and up to 0.7 (37 faces of 16 crystals), and five elements' mean surface energies within 21% of measurement; compounds' are untested."}, "notes": ["The surface stress is rough: in our test on one face of a metal, it went from 0.8 to 1.9 N/m with the mesh and the thickness.", "The cut leaves half of one plane on each side, and a face that ends in a whole plane can have very different values.", "The cut breaks 9.8 Ba–Al (3.67 to 3.71 Å), 9.8 Ba–Sr (3.73 to 4.07 Å), 4.9 Ba–In (4.07 Å), 3.3 Sr–Al (3.47 Å), 3.3 Sr–In (3.65 Å) and 1.6 Ba–Ba (4.37 Å) bonds per nm², for the two new faces together.", "The slab's two sides differ, so its energy and stress are their means, and any pair of numbers is in the order of the terminations.", "The slab is bare and stoichiometric. A learned potential (PET-OMat) chose its cut and starting positions, from which r²SCAN relaxed it, with its middle held. A reconstruction may have been missed, and no other thickness was tried."], "structure": {"cell": {"a": 5.942, "c": 11.029}, "sites": [["Ba", "2g", 0, 0, 0.1979], ["Sr", "1c", "1/3", "2/3", 0], ["Sr", "2i", "2/3", "1/3", 0.3305], ["In", "1e", "2/3", "1/3", 0], ["Al", "2h", "1/3", "2/3", 0.3151], ["Al", "3k", 0.1593, 0.8407, 0.5]], "relaxed_in": "r²SCAN", "starting_structure": "a calculated one from the Open Quantum Materials Database", "slab": {"atoms": 22, "thickness_A": 11.0, "surface_cell": {"a": 5.94, "b": 10.29, "gamma": 90.0}}}, "values": {"mean_surface_energy_J_per_m2": 0.58, "work_function_eV": [2.43, 2.22], "mean_tensile_surface_stress_averaged_over_directions_N_per_m": 0.6, "outer_atoms_move_out_from_slab_middle_A": [{"Ba": -0.18}, {"Ba": -0.25}]}, "ground_state": {"method": "r²SCAN", "program": "dft", "energy_above_hull_meV_per_atom": 0, "magnetic_order": "none"}, "notes_on_the_results": {"notes": ["Another cut of this face gives 0.54 J/m², as the mean of its two sides.", "Another cut of this face gives 0.66 J/m²."]}, "run_times": {"this_property": ["The learned potential PET-OMat, first guess at the structure, which DFT may not use (11 atoms): 9 s on 4 vCPUs (AMD EPYC).", "The learned potential PET-OMat, screening and relaxations of candidate slabs, 3 runs (at most 112 atoms): from 69 s (1 face) to 3.5 min (12 faces) on 16 vCPUs, summing to 5.9 min.", "r²SCAN relaxation in a fixed cell, 7 runs (cell with vacuum): from 17 s (11 atoms, 49 k-points, 4 steps) to 3.3 min (33 atoms, 21 k-points, 5 steps) on 16 vCPUs, summing to 9.7 min.", "r²SCAN single point, 2 runs (11 atoms): 36 s (100 k-points, cell with vacuum) and 48 s (600 k-points) on 4 vCPUs (Intel Xeon).", "r²SCAN single point, 10 runs: from 45 s (22 atoms, 50 k-points, cell with vacuum) to 2.3 min (33 atoms, 50 k-points, cell with vacuum) on 16 vCPUs (Intel Xeon), summing to 14 min.", "Together these used 8.0 vCPU-hours.", "These runs were for 7 cuts of its faces together."]}}